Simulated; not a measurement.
{"subject": "A step of wet etching: the Sn–O bond of Sn(CH₃)(OH)₂–OSn(OH)₂CH₃, attacked in water by HF, with 3 further water molecules", "context": "The cluster is a free molecule that stands for one site of a tin-oxo resist, with no lattice to hold it. A metal starts with at most four neighbours here, fewer than it has in many solids, and so may react far more easily than its film. Its levels include its uptake of water, which is taken to be fast, so they aren't like for like with a nonmetal's. It can take up only the case's own few waters, which it shares with any second metal, so it may still have too few. The etchant is met in dilute HF. Clusters and etchants are crossed systematically, so this needn't be a workable etch, and one step's rate isn't a film's etch rate.", "cluster_smiles": "[CH3][Sn]([OH])([OH])[O:2][Sn:1]([CH3])([OH])[OH]", "etchant_smiles": "[FH:3]", "numbered_atoms": "1 is the centre, 2 leaves it, and 3 or an atom like it attacks. Protons on N, O, S and halogens are free to move, so the names are of the starting forms.", "total_charge": 0, "method": {"search": "A learned potential (OrbMol-v2), with a correction for the solvent that we fitted to DFT, searched at random for the complexes, intermediates and saddles, with protons passing directly or by way of the other molecules. It kept only paths on which the named etchant breaks the named bond, though a water may bind the centre too, and which leave the cluster's other bonds whole. So an attack by another of the molecules, on another bond or on a capping group may be faster. It also left out structures with a further bridge to a metal, which can be much lower. Most of that search ran on a quicker network that we taught to copy the potential, which then refined the lowest. A second search tried more of the waters on each metal, and other ways of sharing them and their protons, at the minima and saddles of the likelier paths, and a third did so again at those that then seemed to decide the barrier. DFT converged those that seemed clearly lower, and ωB97M-V chose among them. B3LYP-D4 binds each of a metal's ligands about 10 kJ/mol more weakly than ωB97M-V. That, and its liking for H₃O⁺, were then allowed for in choosing those forms, the paths and the side wells. All structures are closed shells, so no path by way of radicals, or of the solid's own electrons and holes, was searched.", "structures_and_vibrations": "B3LYP-D4 in PySCF, in a C-PCM continuum of water with SMD's radii (but at least 2 Å for metals), then converged the lowest candidates, followed each saddle downhill to both its ends by relaxations in short steps, and gave the vibrations, by differences of its forces. Its basis is def2-SVP on H to F, and def2-TZVP on heavier atoms without the main groups' f functions, with diffuse functions on N, chalcogens and halogens. Every structure, vibration and energy here is from DFT or beyond. ", "energies": "Final energies are single points by PySCF, in the def2-TZVPD basis with density fitting, in SMD's continuum of water at 25 °C, with SMD18's radii for Br and I and at least 2 Å for each metal. Elements past Kr have def2's scalar-relativistic core potentials, and there is no other relativity, no spin–orbit coupling and no counterpoise correction. The second continuum is C-PCM, with 1.2 times the van der Waals radii (1.32 Å for H, and at least 2.4 Å for metals) and no surface tensions. The values in a vacuum are on the same structures. There most ions with two or more negative charges don't bind their last electrons, which only the basis holds in. CCSD(T) is a composite estimate of its basis limit in a vacuum, with ωB97M-V's solvation energy added: Hartree–Fock in quadruple zeta, MP2's correlation extrapolated from triple and quadruple zeta (both by PySCF), and Psi4's DLPNO-CCSD(T) less its local MP2 in triple zeta, with its normal cut-offs, but for a tight one on pairs and looser ones on triples. The bases are jun-cc-pV(n+d)Z for H, B to F and Al to Cl, cc-pwCVnZ for the d block, and aug-cc-pwCVnZ less its highest diffuse shell for the heavier p block, with core potentials from Cu on. The d block's outer cores and the heavier p block's d shells are correlated, and other cores are frozen. On 14 small reactions of ours, the local approximation was 0.014 eV (0.6% of their mean size) from canonical CCSD(T) on average, and at most 0.04 eV (3%), and bound every complex a little too weakly.", "charges_and_bond_orders": "Charges, Wiberg's bond orders (both in intrinsic atomic orbitals) and frontier levels are ωB97M-V's in SMD. Atoms are numbered by their lines in that point's own structure, and angles are in degrees.", "free_energies": "A free energy adds to each method's energy the zero-point and thermal terms of a rigid rotor and harmonic oscillator, with Grimme's free-rotor entropy for soft modes, at 1 mol/L. Each state is the lowest arrangement that was found for it, with no symmetry number or entropy of conformers, so values are for one bond. Changes of conformer and of hydrogen bonds, the moves of protons away from an intermediate's centre or within the reactants' and products' complexes, and a metal's uptake of water are all taken to be fast.", "barriers_and_rates": "The barrier is the largest rise in free energy along the path, from the separate reactants, their complex, or any intermediate that is reached before that rise's top. B3LYP-D4, with estimated thermal terms, judges which minima off the path are so reached. But where such a minimum seemed deep enough to raise the barrier, and its way in lay within about 30 kJ/mol of that top, ωB97M-V at 25 °C settles it for all methods. Every method's barrier is along the path that is lowest by ωB97M-V, which needn't be its own lowest. Rates are Eyring's, with no tunnelling or recrossing. The continuum is that of pure water at 25 °C at every temperature, which is a rough stand-in for a hot or concentrated bath, and its own entropy is counted in the energy. Bringing molecules together costs a gas's entropy here, so a barrier from the separate reactants probably grows too fast with temperature, by roughly 15 kJ/mol in 100 K, and these rates give no reliable activation energy."}, "known_errors": "These calculations missed their check against measurements, in every method. On 31 measured rates of molecules in water, ωB97M-V's barriers are 13 kJ/mol (17%) off on average, which is over a hundredfold in rate. It orders 49 of 53 clearly different pairs of molecules' rates rightly, but its differences are about as far off as the measured ones are large. Against 19 etch rates of Si, Ge and their compounds, each taken as one site's barrier, it's 27 kJ/mol (30%) off, and orders only 16 of 21 clear pairs rightly, so it doesn't predict selectivities. Its 22 activation energies are 30 kJ/mol (51%) too low on average. No molecule tested an oxidation, fluoride's attack on Si, or any bond of Si or Ge but Si–O, and nothing tested HfO₂, ZrO₂, a low-k film or any III–V compound but AlN. For metals, ωB97M-V's barriers are 15 kJ/mol (29%) too low on average for eight exchanges on dissolved Al and Ga. Against nine etch rates of metals' oxides they are 44 (54%) too low, and order only 8 of 14 clear pairs rightly. In our own tests, three new searches in place of the one, with an earlier and less thorough way of following them up, moved 102 barriers by 4 kJ/mol (6%) on average, 13 of them by over 10, and by at most 26. Converging and vibrating the structures again in a triple-zeta basis on every atom moved 21 smaller cases' barriers by 1.2 kJ/mol (1.4%) on average, and by at most 4. The forces leave out the grid's response. Adding it, on a finer grid, moved 34 structures' free energies by 0.3 kJ/mol on average (0.4% of a typical barrier), and by at most 3.", "separate_reactants": {"about": "The zero of every level is the cluster alone at 1 mol/L, and the etchant together with its waters at 1 mol/L, each in the continuum. Its metal has taken up no more water there, so the other levels include any that it then binds.", "cluster": {"centre": "Sn6", "centre's_charge": 1.85, "centre's_neighbours": [{"atoms": "Sn6–O5", "group": "O(Sn), which leaves", "length_ang": 2.002, "bond_order": 0.67, "charge": -1.05, "hydrogen_bonds_accepted": 0}, {"atoms": "Sn6–C7", "group": "CH₃", "length_ang": 2.119, "bond_order": 0.88, "charge": -0.85, "angle_from_the_leaving_atom": 118}, {"atoms": "Sn6–O8", "group": "OH", "length_ang": 2.014, "bond_order": 0.66, "charge": -0.97, "hydrogen_bonds_accepted": 0, "angle_from_the_leaving_atom": 102}, {"atoms": "Sn6–O9", "group": "OH", "length_ang": 2.014, "bond_order": 0.66, "charge": -0.97, "hydrogen_bonds_accepted": 0, "angle_from_the_leaving_atom": 102}], "highest_filled_eV": -10.614, "lowest_empty_eV": 0.125}, "etchant_with_its_waters": {"molecules": "HF + 3 H₂O", "highest_filled_eV": -11.694}}, "mechanism": "binding first: the metal takes a new group, beside its waters or in place of one, and the bond breaks afterwards", "lowest_path_found": [{"point": "the reactants' complex", "molecules": "Sn₂C₂H₁₅O₇⁺ + F⁻ + H₂O", "free_energy_at_25_C_kJ_per_mol": {"ωB97M-V": -20.4, "PBE0-D3(BJ)": -14.5, "r²SCAN-D4": -28.1, "LC-ωPBE-D3(BJ)": -20.1, "ωB97M-V in C-PCM": -25.3}, "energy_without_thermal_terms_by_ωB97M-V_kJ_per_mol": -86.5, "centre": "Sn6", "centre's_charge": 1.85, "centre's_neighbours": [{"atoms": "Sn6–O5", "group": "O(Sn), which leaves", "length_ang": 1.991, "bond_order": 0.67, "charge": -1.04, "hydrogen_bonds_accepted": 0}, {"atoms": "Sn6–C7", "group": "CH₃", "length_ang": 2.125, "bond_order": 0.85, "charge": -0.86, "angle_from_the_leaving_atom": 124}, {"atoms": "Sn6–O8", "group": "OH", "length_ang": 2.022, "bond_order": 0.61, "charge": -0.9, "hydrogen_bonds_accepted": 1, "angle_from_the_leaving_atom": 109}, {"atoms": "Sn6–O9", "group": "OH", "length_ang": 2.104, "bond_order": 0.5, "charge": -0.91, "hydrogen_bonds_accepted": 1, "angle_from_the_leaving_atom": 93}, {"atoms": "Sn6–O12", "group": "OH₂", "length_ang": 2.34, "bond_order": 0.26, "charge": -0.75, "hydrogen_bonds_accepted": 0, "angle_from_the_leaving_atom": 81}]}, {"point": "saddle 1", "what": "Between the two ends of its descents, Sn6–F10 forms.", "unstable_mode_per_cm": "81i", "that_mode_mostly_changes": ["Sn6–F10", "O13–H29"], "free_energy_at_25_C_kJ_per_mol": {"ωB97M-V": -8.7, "PBE0-D3(BJ)": 5.9, "r²SCAN-D4": -11.4, "LC-ωPBE-D3(BJ)": -5.8, "ωB97M-V in C-PCM": -13.2}, "energy_without_thermal_terms_by_ωB97M-V_kJ_per_mol": -60.1, "centre": "Sn6", "centre's_charge": 1.84, "centre's_neighbours": [{"atoms": "Sn6–O5", "group": "OH(Sn), which leaves", "length_ang": 2.102, "bond_order": 0.46, "charge": -0.88, "hydrogen_bonds_accepted": 0}, {"atoms": "Sn6–C7", "group": "CH₃", "length_ang": 2.122, "bond_order": 0.84, "charge": -0.85, "angle_from_the_leaving_atom": 104}, {"atoms": "Sn6–O8", "group": "OH", "length_ang": 2.004, "bond_order": 0.66, "charge": -0.94, "hydrogen_bonds_accepted": 0, "angle_from_the_leaving_atom": 95}, {"atoms": "Sn6–O9", "group": "OH", "length_ang": 2.023, "bond_order": 0.63, "charge": -0.96, "hydrogen_bonds_accepted": 0, "angle_from_the_leaving_atom": 93}, {"atoms": "Sn6–F10", "group": "FH", "length_ang": 2.704, "bond_order": 0.1, "charge": -0.61, "hydrogen_bonds_accepted": 0, "angle_from_the_leaving_atom": 77}, {"atoms": "Sn6–O12", "group": "OH₂", "length_ang": 2.452, "bond_order": 0.2, "charge": -0.73, "hydrogen_bonds_accepted": 0, "angle_from_the_leaving_atom": 171}], "other_changing_bonds": [{"atoms": "O13–H29", "length_ang": 1.225, "bond_order": 0.4}]}, {"point": "intermediate 1", "what": "an intermediate with the bond whole, and a new group other than water on the metal", "molecules": "Sn₂C₂H₁₅O₇F + H₂O", "free_energy_at_25_C_kJ_per_mol": {"ωB97M-V": -51.5, "PBE0-D3(BJ)": -36.3, "r²SCAN-D4": -57.2, "LC-ωPBE-D3(BJ)": -48.1, "ωB97M-V in C-PCM": -60.7}, "energy_without_thermal_terms_by_ωB97M-V_kJ_per_mol": -118.6, "centre": "Sn6", "centre's_charge": 1.88, "centre's_neighbours": [{"atoms": "Sn6–O5", "group": "OH(Sn), which leaves", "length_ang": 2.092, "bond_order": 0.48, "charge": -0.85, "hydrogen_bonds_accepted": 0}, {"atoms": "Sn6–C7", "group": "CH₃", "length_ang": 2.138, "bond_order": 0.82, "charge": -0.87, "angle_from_the_leaving_atom": 167}, {"atoms": "Sn6–O9", "group": "OH₂", "length_ang": 2.281, "bond_order": 0.3, "charge": -0.74, "hydrogen_bonds_accepted": 0, "angle_from_the_leaving_atom": 79}, {"atoms": "Sn6–F10", "group": "F", "length_ang": 2.042, "bond_order": 0.44, "charge": -0.7, "hydrogen_bonds_accepted": 0, "angle_from_the_leaving_atom": 86}, {"atoms": "Sn6–O12", "group": "OH₂", "length_ang": 2.282, "bond_order": 0.29, "charge": -0.74, "hydrogen_bonds_accepted": 0, "angle_from_the_leaving_atom": 83}, {"atoms": "Sn6–O13", "group": "OH", "length_ang": 2.06, "bond_order": 0.56, "charge": -0.93, "hydrogen_bonds_accepted": 1, "angle_from_the_leaving_atom": 85}]}, {"point": "saddle 2", "what": "Between the two ends of its descents, Sn6–O5 breaks.", "unstable_mode_per_cm": "51i", "that_mode_mostly_changes": ["O5–Sn6"], "free_energy_at_25_C_kJ_per_mol": {"ωB97M-V": -26.3, "PBE0-D3(BJ)": -13.3, "r²SCAN-D4": -32.0, "LC-ωPBE-D3(BJ)": -21.9, "ωB97M-V in C-PCM": -33.1}, "energy_without_thermal_terms_by_ωB97M-V_kJ_per_mol": -96.5, "centre": "Sn6", "centre's_charge": 1.87, "centre's_neighbours": [{"atoms": "Sn6–O5", "group": "OH(Sn), which leaves", "length_ang": 2.999, "bond_order": 0.07, "charge": -0.91, "hydrogen_bonds_accepted": 0}, {"atoms": "Sn6–C7", "group": "CH₃", "length_ang": 2.127, "bond_order": 0.83, "charge": -0.87, "angle_from_the_leaving_atom": 72}, {"atoms": "Sn6–O8", "group": "OH", "length_ang": 2.007, "bond_order": 0.63, "charge": -0.89, "hydrogen_bonds_accepted": 1, "angle_from_the_leaving_atom": 73}, {"atoms": "Sn6–O9", "group": "OH", "length_ang": 2.028, "bond_order": 0.62, "charge": -0.97, "hydrogen_bonds_accepted": 0, "angle_from_the_leaving_atom": 165}, {"atoms": "Sn6–F10", "group": "F", "length_ang": 2.055, "bond_order": 0.43, "charge": -0.71, "hydrogen_bonds_accepted": 0, "angle_from_the_leaving_atom": 101}, {"atoms": "Sn6–O12", "group": "OH₂", "length_ang": 2.294, "bond_order": 0.28, "charge": -0.75, "hydrogen_bonds_accepted": 0, "angle_from_the_leaving_atom": 83}]}, {"point": "the products' complex", "molecules": "SnCH₈O₄ + SnCH₇O₃F + H₂O", "free_energy_at_25_C_kJ_per_mol": {"ωB97M-V": -34.7, "PBE0-D3(BJ)": -26.8, "r²SCAN-D4": -41.2, "LC-ωPBE-D3(BJ)": -33.3, "ωB97M-V in C-PCM": -42.0}, "energy_without_thermal_terms_by_ωB97M-V_kJ_per_mol": -103.6, "centre": "Sn6", "centre's_charge": 1.88, "centre's_neighbours": [{"atoms": "Sn6–O5", "group": "OH(Sn), which leaves", "length_ang": 4.209, "bond_order": 0, "charge": -0.9, "hydrogen_bonds_accepted": 1}, {"atoms": "Sn6–C7", "group": "CH₃", "length_ang": 2.124, "bond_order": 0.85, "charge": -0.86}, {"atoms": "Sn6–O8", "group": "OH", "length_ang": 1.995, "bond_order": 0.68, "charge": -0.97, "hydrogen_bonds_accepted": 0}, {"atoms": "Sn6–O9", "group": "OH", "length_ang": 2.007, "bond_order": 0.64, "charge": -0.91, "hydrogen_bonds_accepted": 1}, {"atoms": "Sn6–F10", "group": "F", "length_ang": 2.053, "bond_order": 0.43, "charge": -0.71, "hydrogen_bonds_accepted": 0}, {"atoms": "Sn6–O12", "group": "OH₂", "length_ang": 2.335, "bond_order": 0.26, "charge": -0.76, "hydrogen_bonds_accepted": 0}]}], "barrier": {"at_25_C_kJ_per_mol": {"ωB97M-V": 25.2, "PBE0-D3(BJ)": 22.9, "r²SCAN-D4": 25.2, "LC-ωPBE-D3(BJ)": 26.2, "ωB97M-V in C-PCM": 27.6}, "range_over_the_methods_kJ_per_mol": 4.7, "that_range_as_percent_of_ωB97M-V's_barrier": 19, "by_ωB97M-V_it_runs": "from intermediate 1 to saddle 2", "its_parts_by_ωB97M-V_kJ_per_mol": {"energy_in_a_vacuum": 6.9, "the_continuum": 15.2, "zero_point_energy": 0.3, "thermal_enthalpy": -2.6, "minus_T_times_entropy": 5.4}, "the_same_rise_by_the_structures'_B3LYP-D4_kJ_per_mol": 26.9}, "rates": [{"celsius": 25, "barrier_by_ωB97M-V_kJ_per_mol": 25.2, "log10_of_the_rate_per_second_with_1_mol_per_L_of_etchant": {"ωB97M-V": 8.4, "PBE0-D3(BJ)": 8.8, "r²SCAN-D4": 8.4, "LC-ωPBE-D3(BJ)": 8.2, "ωB97M-V in C-PCM": 8.0}}, {"celsius": 80, "barrier_by_ωB97M-V_kJ_per_mol": 26.0, "log10_of_the_rate_per_second_with_1_mol_per_L_of_etchant": {"ωB97M-V": 9.0, "PBE0-D3(BJ)": 9.4, "r²SCAN-D4": 9.0, "LC-ωPBE-D3(BJ)": 8.9, "ωB97M-V in C-PCM": 8.7}}], "another_path": {"mechanism": "binding first: the metal takes a new group, beside its waters or in place of one, and the bond breaks afterwards", "points": ["the reactants' complex", {"point": "saddle 3", "what": "Between the two ends of its descents, Sn6–F10 forms.", "unstable_mode_per_cm": "61i", "that_mode_mostly_changes": ["Sn6–F10"], "free_energy_at_25_C_kJ_per_mol": {"ωB97M-V": -4.3, "PBE0-D3(BJ)": -3.0, "r²SCAN-D4": -12.7, "LC-ωPBE-D3(BJ)": -6.1, "ωB97M-V in C-PCM": -8.6}, "energy_without_thermal_terms_by_ωB97M-V_kJ_per_mol": -65.0, "centre": "Sn6", "centre's_charge": 1.86, "centre's_neighbours": [{"atoms": "Sn6–O5", "group": "O(Sn), which leaves", "length_ang": 1.996, "bond_order": 0.65, "charge": -1.01, "hydrogen_bonds_accepted": 1}, {"atoms": "Sn6–C7", "group": "CH₃", "length_ang": 2.123, "bond_order": 0.85, "charge": -0.86, "angle_from_the_leaving_atom": 114}, {"atoms": "Sn6–O8", "group": "OH", "length_ang": 2.025, "bond_order": 0.62, "charge": -0.9, "hydrogen_bonds_accepted": 1, "angle_from_the_leaving_atom": 103}, {"atoms": "Sn6–O9", "group": "OH", "length_ang": 1.997, "bond_order": 0.68, "charge": -0.95, "hydrogen_bonds_accepted": 0, "angle_from_the_leaving_atom": 105}, {"atoms": "Sn6–F10", "group": "F", "length_ang": 3.13, "bond_order": 0.05, "charge": -0.7, "hydrogen_bonds_accepted": 2, "angle_from_the_leaving_atom": 78}]}, {"point": "intermediate 2", "what": "an intermediate with the bond whole, and a new group other than water on the metal", "molecules": "Sn₂C₂H₁₃O₆F + 2 H₂O", "free_energy_at_25_C_kJ_per_mol": {"ωB97M-V": -42.3, "PBE0-D3(BJ)": -32.3, "r²SCAN-D4": -46.9, "LC-ωPBE-D3(BJ)": -39.3, "ωB97M-V in C-PCM": -51.8}, "energy_without_thermal_terms_by_ωB97M-V_kJ_per_mol": -107.1, "centre": "Sn6", "centre's_charge": 1.88, "centre's_neighbours": [{"atoms": "Sn6–O5", "group": "O(Sn), which leaves", "length_ang": 1.986, "bond_order": 0.66, "charge": -1.01, "hydrogen_bonds_accepted": 1}, {"atoms": "Sn6–C7", "group": "CH₃", "length_ang": 2.121, "bond_order": 0.85, "charge": -0.86, "angle_from_the_leaving_atom": 123}, {"atoms": "Sn6–O8", "group": "OH₂", "length_ang": 2.326, "bond_order": 0.27, "charge": -0.75, "hydrogen_bonds_accepted": 0, "angle_from_the_leaving_atom": 86}, {"atoms": "Sn6–O9", "group": "OH", "length_ang": 2.007, "bond_order": 0.65, "charge": -0.94, "hydrogen_bonds_accepted": 0, "angle_from_the_leaving_atom": 109}, {"atoms": "Sn6–F10", "group": "F", "length_ang": 2.072, "bond_order": 0.4, "charge": -0.66, "hydrogen_bonds_accepted": 1, "angle_from_the_leaving_atom": 91}]}, {"point": "saddle 4", "what": "Between the two ends of its descents, H29 moves from O13 to O5 and H30 moves from O8 to O13.", "unstable_mode_per_cm": "1236i", "that_mode_mostly_changes": ["O13–H30", "O8–H30", "O13–H29", "O5–H29"], "free_energy_at_25_C_kJ_per_mol": {"ωB97M-V": -4.6, "PBE0-D3(BJ)": -0.2, "r²SCAN-D4": -28.5, "LC-ωPBE-D3(BJ)": -6.7, "ωB97M-V in C-PCM": -17.7}, "energy_without_thermal_terms_by_ωB97M-V_kJ_per_mol": -58.5, "centre": "Sn6", "centre's_charge": 1.87, "centre's_neighbours": [{"atoms": "Sn6–O5", "group": "OH(Sn), which leaves", "length_ang": 2.092, "bond_order": 0.49, "charge": -0.92, "hydrogen_bonds_accepted": 0}, {"atoms": "Sn6–C7", "group": "CH₃", "length_ang": 2.142, "bond_order": 0.81, "charge": -0.87, "angle_from_the_leaving_atom": 170}, {"atoms": "Sn6–O8", "group": "OH₂", "length_ang": 2.211, "bond_order": 0.37, "charge": -0.82, "hydrogen_bonds_accepted": 0, "angle_from_the_leaving_atom": 81}, {"atoms": "Sn6–F10", "group": "F", "length_ang": 2.041, "bond_order": 0.44, "charge": -0.7, "hydrogen_bonds_accepted": 0, "angle_from_the_leaving_atom": 87}, {"atoms": "Sn6–O11", "group": "OH", "length_ang": 2.089, "bond_order": 0.5, "charge": -0.9, "hydrogen_bonds_accepted": 1, "angle_from_the_leaving_atom": 86}, {"atoms": "Sn6–O12", "group": "OH₂", "length_ang": 2.315, "bond_order": 0.27, "charge": -0.74, "hydrogen_bonds_accepted": 0, "angle_from_the_leaving_atom": 83}], "other_changing_bonds": [{"atoms": "O5–H29", "length_ang": 1.178, "bond_order": 0.45}, {"atoms": "O8–H30", "length_ang": 1.188, "bond_order": 0.45}, {"atoms": "O13–H29", "length_ang": 1.251, "bond_order": 0.39}, {"atoms": "O13–H30", "length_ang": 1.236, "bond_order": 0.4}]}, "intermediate 1", "saddle 2", "the products' complex"], "barrier_at_25_C_kJ_per_mol": {"ωB97M-V": 37.7, "PBE0-D3(BJ)": 32.1, "r²SCAN-D4": 25.2, "LC-ωPBE-D3(BJ)": 32.6, "ωB97M-V in C-PCM": 34.1}}, "net_reaction": {"about": "That bond's reaction with the neutral reagent, between separate molecules in the continuum with no explicit water, each at 1 mol/L but for water, which is pure. Against eight measured equilibria, ωB97M-V's net reactions are 28 kJ/mol (109%) too favourable for the four in which HF replaces a borate's OH, and 6 (47%) off on average for the rest. Against the NBS tables (Wagman et al., J. Phys. Chem. Ref. Data 11, Suppl. 2, 1982), ωB97M-V in SMD hydrates a lone HF 14 kJ/mol (43%) too weakly, and a water 4 kJ/mol (16%) too strongly, which by itself makes the side with HF too high.", "smiles": "F + [CH3][Sn]([OH])([OH])[O][Sn]([CH3])([OH])[OH] >> [CH3][Sn]([OH])([OH])[F] + [CH3][Sn]([OH])([OH])[OH]", "free_energy_at_25_C_kJ_per_mol": {"ωB97M-V": -47.1, "PBE0-D3(BJ)": -45.8, "r²SCAN-D4": -46.9, "LC-ωPBE-D3(BJ)": -49.8, "CCSD(T)": -39.0, "ωB97M-V in C-PCM": -39.1}, "energy_without_thermal_terms_by_ωB97M-V_kJ_per_mol": -20.6}, "other_saddles_or_held_points": {"about": "These are the structures' own B3LYP-D4 energies, with no thermal terms, above the reactants' complex. None is on the paths above.", "list": [{"between": ["intermediate 1", "an intermediate with the bond whole, and a new group other than water on the metal"], "is_a_saddle": true, "energy_kJ_per_mol": 22.1, "changing_bonds_ang": ["O–H 1.56", "O–H 1.03", "O–H 1.18", "O–H 1.03", "O–H 1.24", "O–H 1.55"]}, {"between": ["the products' complex", "an intermediate with the bond whole, and a new group other than water on the metal"], "is_a_saddle": false, "energy_kJ_per_mol": 24.1, "changing_bonds_ang": ["O–Sn 3.65"]}]}, "starts_in_the_search": 10238, "series": ["Sn(OH)–OSn(OH)₂CH₃, with OH or CH₃ on the centre, in which what changes is the number of CH₃ groups on the centre", "Sn(CH₃)(OH)₂–OSn(OH)₂CH₃ with each etchant"], "structures_ang": {"the separate cluster": ["C 0.478 3.279 -1.339", "Sn 0.606 1.478 -0.224", "O 2.333 0.437 -0.178", "O 0.247 1.536 1.766", "O -0.559 -0.029 -0.794", "Sn -0.592 -1.748 0.231", "C -1.932 -3.265 -0.394", "O 1.352 -2.274 0.199", "O -0.909 -1.100 2.112", "H 0.717 3.039 -2.384", "H 1.204 3.986 -0.918", "H -0.548 3.657 -1.242", "H 3.039 0.895 0.306", "H -0.329 2.275 2.018", "H -1.854 -4.095 0.322", "H -2.945 -2.843 -0.394", "H -1.639 -3.589 -1.401", "H 1.882 -1.450 0.131", "H -0.551 -0.188 2.183"], "the reactants' complex": ["C -1.218 -2.352 1.271", "Sn 0.099 -0.778 1.811", "O 0.946 -0.594 3.614", "O -1.531 0.688 2.441", "O 0.751 0.700 0.673", "Sn -0.177 1.525 -0.884", "C 0.359 3.406 -1.712", "O -1.181 0.092 -1.899", "O -1.895 1.957 0.250", "F 2.335 -1.697 -1.145", "O -0.020 -2.395 -2.276", "O 1.657 0.605 -2.009", "O 1.918 -1.938 1.264", "H -0.914 -2.708 0.279", "H -1.116 -3.147 2.020", "H -2.241 -1.954 1.252", "H 0.444 0.024 4.168", "H -2.350 0.273 2.757", "H -0.421 4.134 -1.453", "H 0.440 3.288 -2.801", "H 1.327 3.701 -1.285", "H -2.030 2.912 0.350", "H 0.862 -2.240 -1.868", "H -1.772 1.249 1.610", "H -0.480 -1.533 -2.150", "H 1.534 0.511 -2.967", "H -2.114 0.088 -1.634", "H 1.940 -0.305 -1.670", "H 2.718 -1.667 1.744", "H 2.131 -1.845 0.249"], "saddle 1": ["C -0.372 0.952 2.670", "Sn 1.349 0.732 1.440", "O 2.357 2.241 0.532", "O 2.753 0.506 2.936", "O 0.190 0.757 -0.420", "Sn -1.386 -0.468 -1.080", "C -1.867 -1.663 0.605", "O -0.671 -0.702 -2.937", "O -2.609 1.115 -1.386", "F 0.703 -2.182 -0.993", "O 1.978 2.014 -2.119", "O -3.276 -1.631 -2.123", "O 2.000 -1.070 0.615", "H -0.482 0.036 3.266", "H -1.250 1.107 2.030", "H -0.208 1.816 3.328", "H 3.170 2.452 1.018", "H 3.647 0.367 2.587", "H -2.805 -1.277 1.025", "H -1.049 -1.580 1.329", "H -1.987 -2.699 0.267", "H 0.115 -1.270 -2.872", "H 2.610 1.396 -2.516", "H -2.129 1.939 -1.205", "H 2.323 2.188 -1.206", "H 2.428 -1.666 1.250", "H -4.111 -1.545 -1.633", "H -3.472 -1.307 -3.017", "H 1.333 -1.676 -0.215", "H 0.718 1.118 -1.173"], "intermediate 1": ["C -3.149 -0.419 -1.787", "Sn -2.208 0.006 0.072", "O -1.175 -1.411 1.124", "O 0.180 -3.170 -0.620", "O -0.224 0.198 -0.974", "Sn 1.794 0.501 -0.512", "C 3.681 1.076 0.310", "O -3.832 -0.080 1.335", "O 0.835 2.347 0.423", "F 1.891 1.527 -2.275", "O -1.671 1.870 0.683", "O 1.235 -0.542 1.439", "O 2.088 -1.345 -1.378", "H -3.067 0.471 -2.426", "H -2.628 -1.268 -2.250", "H -4.201 -0.663 -1.593", "H -1.686 -1.749 1.876", "H 0.897 -2.551 -0.902", "H 3.568 1.211 1.394", "H 3.996 2.015 -0.163", "H 4.406 0.278 0.098", "H -0.352 -2.633 0.004", "H 1.241 2.604 1.267", "H -0.161 2.224 0.600", "H -2.188 2.169 1.446", "H 0.291 -0.909 1.427", "H -3.595 0.115 2.255", "H 1.301 0.035 2.217", "H -0.271 -0.271 -1.823", "H 3.006 -1.637 -1.269"], "saddle 2": ["C -3.454 -0.414 -1.873", "Sn -1.502 -0.133 -1.082", "O -0.033 0.871 -2.046", "O -0.500 -1.926 -1.415", "O -0.929 -0.231 0.848", "Sn 2.047 -0.335 1.204", "C 1.205 -1.960 2.288", "O 1.657 1.298 0.104", "O 4.046 -0.535 0.929", "F 2.285 0.931 2.805", "O -0.140 3.050 1.017", "O 1.955 -1.561 -0.733", "O -2.161 1.991 -0.322", "H -4.146 -0.539 -1.029", "H -3.443 -1.311 -2.505", "H -3.717 0.478 -2.457", "H -0.294 1.786 -2.234", "H -0.635 -2.274 -2.310", "H 2.044 -2.482 2.769", "H 0.682 -2.626 1.591", "H 0.518 -1.560 3.044", "H 1.000 -1.739 -1.055", "H 1.164 1.091 -0.726", "H 4.534 0.008 1.568", "H -2.408 2.609 -1.029", "H 2.419 -1.143 -1.477", "H 0.577 2.402 0.761", "H -0.259 2.937 1.972", "H -1.087 -1.122 1.194", "H -1.427 2.441 0.200"], "the products' complex": ["C -2.466 3.363 -0.314", "Sn -1.175 1.683 -0.146", "O -1.078 0.288 -1.610", "O -0.387 1.125 1.631", "O 0.713 2.235 -0.774", "Sn 1.965 -1.649 0.259", "C 3.754 -2.463 -0.547", "O 1.955 -0.274 1.704", "O 0.143 -1.908 -0.543", "F 1.530 -3.169 1.569", "O -1.981 -2.048 1.085", "O 2.239 0.171 -1.178", "O -2.961 0.373 0.660", "H -1.880 4.216 -0.681", "H -2.883 3.573 0.680", "H -3.266 3.106 -1.022", "H -1.951 -0.101 -1.777", "H 1.105 0.237 1.682", "H 3.833 -3.513 -0.239", "H 4.597 -1.878 -0.154", "H 3.707 -2.376 -1.640", "H 1.141 2.848 -0.157", "H -1.147 -2.048 0.534", "H -1.053 0.768 2.239", "H -1.680 -2.127 2.002", "H -0.188 -1.100 -1.012", "H 1.646 0.982 -1.013", "H 2.134 -0.052 -2.116", "H -2.651 -0.572 0.827", "H -3.716 0.311 0.053"], "saddle 3": ["C -1.335 -2.593 0.354", "Sn 0.308 -1.382 0.938", "O 1.491 -1.722 2.515", "O -0.943 -0.248 2.457", "O 0.806 0.407 0.205", "Sn 0.127 1.243 -1.474", "C 1.525 2.547 -2.398", "O -1.594 2.119 -0.867", "O -0.766 -0.243 -2.465", "F 1.712 -1.225 -2.565", "O -2.941 0.781 1.058", "O 0.658 1.971 2.412", "O 1.837 -2.216 -0.406", "H -1.056 -3.128 -0.562", "H -1.547 -3.295 1.172", "H -2.191 -1.928 0.180", "H 2.335 -2.106 2.227", "H -1.751 0.112 1.977", "H 2.421 1.961 -2.641", "H 1.758 3.346 -1.681", "H 1.060 2.956 -3.305", "H -0.429 0.562 2.706", "H -3.455 0.095 0.607", "H -0.015 -0.833 -2.701", "H -2.470 1.274 0.332", "H 1.489 1.938 2.909", "H -1.472 3.050 -0.621", "H 0.850 1.520 1.550", "H 1.794 -1.783 -1.417", "H 1.794 -3.182 -0.497"], "intermediate 2": ["C -2.975 0.650 0.396", "Sn -1.540 -0.873 0.009", "O -1.948 -2.670 -0.791", "O -1.210 -1.738 1.880", "O 0.435 -0.591 -0.200", "Sn 1.571 0.598 0.913", "C 3.668 0.339 1.103", "O 1.077 -0.844 2.670", "O 0.389 1.867 1.923", "F 1.605 2.022 -0.592", "O 0.996 -1.205 -2.733", "O -0.641 2.381 -2.003", "O -1.533 -0.146 -2.265", "H -3.262 0.591 1.454", "H -2.504 1.616 0.172", "H -3.841 0.483 -0.258", "H -2.189 -2.589 -1.728", "H -1.949 -1.590 2.491", "H 4.100 1.304 1.400", "H 4.054 0.029 0.122", "H 3.859 -0.429 1.863", "H 0.167 -1.258 2.453", "H 1.073 -2.168 -2.807", "H 0.169 1.510 2.798", "H 0.931 -1.022 -1.756", "H -0.398 2.818 -2.833", "H 1.706 -1.579 2.747", "H 0.207 2.278 -1.506", "H -1.257 0.814 -2.239", "H -0.762 -0.596 -2.683"], "saddle 4": ["C 2.140 -1.638 -2.965", "Sn 1.077 -0.220 -1.794", "O -0.363 0.344 -3.137", "O 1.500 1.722 -1.358", "O -0.258 -0.705 -0.337", "Sn -0.730 0.127 1.524", "C -1.415 1.228 3.229", "O -2.749 0.082 0.626", "O 2.686 -0.530 -0.116", "F -1.018 -1.785 2.180", "O 1.313 0.009 1.945", "O -0.437 2.117 0.378", "O -2.388 -1.558 -1.087", "H 3.161 -1.262 -3.109", "H 2.156 -2.588 -2.415", "H 1.620 -1.745 -3.925", "H -0.990 0.975 -2.751", "H 2.348 1.803 -0.892", "H -1.996 0.548 3.867", "H -0.544 1.612 3.776", "H -2.046 2.057 2.882", "H -3.431 -0.116 1.287", "H -2.531 -2.456 -0.751", "H 2.996 -1.447 -0.048", "H 0.335 2.097 -0.269", "H 1.607 0.741 2.508", "H 2.214 -0.315 0.772", "H -0.290 2.875 0.966", "H -1.228 -1.208 -0.778", "H -2.741 -0.765 -0.207"]}, "run_times": ["search by a learned potential (OrbMol-v2) plus a model of solvation (30 atoms): 671 s on 32 vCPUs (AMD EPYC).", "convergence of saddles, with the descents to their ends, by B3LYP-D4 in C-PCM water, in PySCF, 10 runs (30 atoms): 489 to 951 s each on 16 vCPUs (AMD EPYC).", "relaxation of the lowest candidates by B3LYP-D4 in C-PCM water, in PySCF, 7 runs (30 atoms): 360 to 748 s each on 16 vCPUs (AMD EPYC).", "search by a learned potential (OrbMol-v2) plus a model of solvation, 6 runs (11 to 30 atoms): 76 to 2,034 s each on 16 vCPUs (AMD EPYC).", "vibrations by B3LYP-D4 in C-PCM water, in PySCF, 11 runs (30 atoms): 676 to 1,019 s each on 32 vCPUs (AMD EPYC, Intel Xeon).", "def2-TZVPD single points in PySCF, in four functionals in SMD water, and in ωB97M-V also in C-PCM and a vacuum, 17 runs (30 atoms): 705 to 1,322 s each on 8 vCPUs (AMD EPYC, Intel Xeon).", "relaxation of the lowest candidates by B3LYP-D4 in C-PCM water, in PySCF (19 atoms): 281 s on 8 vCPUs (AMD EPYC).", "vibrations by B3LYP-D4 in C-PCM water, in PySCF (19 atoms): 412 s on 16 vCPUs (Intel Xeon).", "relaxation of the lowest candidates by B3LYP-D4 in C-PCM water, in PySCF, 8 runs (2 to 11 atoms): 12 to 129 s each on 4 vCPUs (AMD EPYC, Intel Xeon).", "vibrations by B3LYP-D4 in C-PCM water, in PySCF, 5 runs (2 to 11 atoms): 7 to 174 s each on 4 vCPUs (AMD EPYC, Intel Xeon).", "def2-TZVPD single points in PySCF, in four functionals in SMD water, and in ωB97M-V also in C-PCM and a vacuum, 6 runs (2 to 19 atoms): 11 to 623 s each on 4 vCPUs (AMD EPYC, Intel Xeon).", "search by a learned potential (OrbMol-v2) plus a model of solvation, 2 runs (2 to 10 atoms): 11 to 153 s each on 4 vCPUs (AMD EPYC)."]}